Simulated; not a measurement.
{"formula": "PbSe", "space_group": "Fm-3m", "property": "surface energy and band edges", "of": {"face": "(1 0 0)", "termination": "PbSe, with PbSe at 3.07 Å beneath it as cut"}, "method": {"name": "r²SCAN+rVV10 on a slab, with HSE06 for the band edges that are marked so", "program": "dft", "known_error": "In our tests on ten faces, ionisation energies were on average 0.4 eV off in HSE06 and 0.8 in r²SCAN, and up to 1.1 and 1.7 too low (MgO), and seven faces' affinities 0.3 and 0.4 eV off on average, and up to 0.9 and 1.2; the surface energy is untested."}, "notes": ["The cut breaks 10.6 Pb–Se (3.07 Å) bonds per nm², for the two new faces together.", "The slab is bare and stoichiometric. A learned potential (PET-OMat) chose its cut and starting positions, from which r²SCAN+rVV10 relaxed it, with its middle held. A reconstruction may have been missed.", "The remaining notes are on the crystal's structure and ground state.", "Without spin–orbit coupling, the gap in r²SCAN+rVV10 of a compound of Pb, Bi or Po can be far wider than the real one, as it is in PbTe and Bi₂Te₃.", "With spin–orbit coupling a gap in r²SCAN+rVV10 is usually too narrow, so it needn't be nearer the real one than the gap without."], "caution": "Some of these results are doubtful; see the notes after them.", "values": {"surface_energy_J_per_m2": 0.37, "ionisation_energy_eV": 4.41, "electron_affinity_eV": 3.85, "ionisation_energy_hse06_eV": 4.48, "electron_affinity_hse06_eV": 3.76, "gap_at_face_eV": 0.57, "tensile_surface_stress_averaged_over_directions_N_per_m": 0.1, "outer_atoms_move_out_from_slab_middle_A": {"Pb": -0.1, "Se": -0.05}}, "measured": ["Measured on PbSe (Fm-3m): electron affinity 4.2 eV."], "structure": {"cell": {"a": 6.14}, "sites": [["Pb", "4a", 0, 0, 0], ["Se", "4b", 0.5, 0.5, 0.5]], "relaxed_in": "r²SCAN+rVV10", "starting_structure": "a measured one from the Crystallography Open Database", "slab": {"atoms": 14, "thickness_A": 21.5, "surface_cell": {"a": 4.34, "b": 4.34, "gamma": 90.0}}}, "ground_state": {"method": "r²SCAN+rVV10", "program": "dft", "energy_above_hull_meV_per_atom": 0, "magnetic_order": "none"}, "notes_on_the_results": {"notes": ["The values leave out spin–orbit coupling, which takes the crystal's gap from 0.57 to 0.00 eV, and can move both band edges. If it inverts the bands, the real face may have states that cross the gap.", "The remaining notes are on the crystal's structure and ground state.", "An estimate puts this formula's other structure higher. It rests on a stored DFT result in the DFT code's r²SCAN+rVV10."]}, "run_times": {"this_property": ["The learned potential PET-OMat, screening and relaxations of candidate slabs, 3 runs (at most 128 atoms): from 18 s (1 face) to 55 s (8 faces) on 16 vCPUs, summing to 1.7 min.", "r²SCAN+rVV10 relaxation in a fixed cell (10 atoms, 36 k-points, cell with vacuum, 3 steps): 53 s on 4 vCPUs (AMD EPYC).", "r²SCAN+rVV10 relaxation in a fixed cell, 7 runs (cell with vacuum): from 19 s (14 atoms, 36 k-points, 3 steps) to 21 min (60 atoms, 8 k-points, 5 steps) on 16 vCPUs (AMD EPYC), summing to 35 min.", "r²SCAN+rVV10 single point, 9 runs: from 5 s (2 atoms, 539 k-points) to 1.9 min (22 atoms, 9 k-points, cell with vacuum) on 4 vCPUs (AMD EPYC), summing to 5.0 min.", "r²SCAN+rVV10 single point, 7 runs (cell with vacuum): from 22 s (16 atoms, 28 k-points) to 4.5 min (60 atoms, 15 k-points) on 16 vCPUs, summing to 11 min.", "r²SCAN+rVV10 single point with band energies, 4 runs (cell with vacuum): from 9 s (14 atoms, 49 k-points, bands at 23 k-points) to 8.3 min (60 atoms, 15 k-points, bands at 14 k-points) on 16 vCPUs, summing to 11 min.", "r²SCAN+rVV10 single point with band energies, 2 runs (2 atoms, bands at 1 k-point): 3 s (6×6×6 k-mesh) and 4 s (7×7×7 k-mesh) on 4 vCPUs (AMD EPYC).", "HSE06 single point, 4 runs: from 4 s (2 atoms, 6×6×6 k-mesh) to 5.7 min (22 atoms, 9 k-points, cell with vacuum) on 16 vCPUs, summing to 9.8 min.", "HSE06 single point (44 atoms, 6 k-points, cell with vacuum): 95 min on 32 vCPUs (Intel Xeon).", "Together these used 69 vCPU-hours.", "These runs were for 4 cuts of its faces together."]}}